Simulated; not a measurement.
{"formula": "Rb2CaCeSe4", "space_group": "P2/m", "property": "relaxed structure and formation energy", "method": {"name": "r²SCAN+rVV10", "program": "dft", "known_error": "On compounds with a large volume per atom in our tests, it missed measured formation enthalpies by 0.06 eV per atom and volumes by 1.7% on average. Its competing phases and elements may have used any of our builds. Put on one zero, their energies agreed within 0.13 meV per atom in nine of ten, but about one magnetic run in fifty ended in another state."}, "notes": ["A learned potential took the relaxation's first steps, and DFT finished it. No distortion of lower symmetry was looked for, except any that an order of spins or orbitals brings, so the crystal may be unstable against one.", "The hull is built from a list of measured and predicted phases of these elements, in the same method. Most of those were relaxed by a learned potential and then loosely by DFT, which in a few left the potential's cell as it was.", "A label such as Rb1 counts that element's sites, in the structure's order.", "The formation energy is relative to bcc Rb, fcc Ca, fcc Ce and trigonal Se.", "Our list of phases has no other structure of this formula, so none was compared.", "r²SCAN leaves the 4f electron of trivalent Ce at the Fermi level, which can make an insulator a metal. A partly filled 4f shell has several states in r²SCAN, and a calculation can end in one that is up to 0.1 eV per atom above the lowest."], "caution": "Some of these results are doubtful; see the notes after them.", "structure": {"cell": {"a": 7.372, "b": 4.328, "c": 8.236, "beta": 107.53}, "sites": [["Rb", "1a", 0, 0, 0], ["Rb", "1e", 0.5, 0.5, 0], ["Ca", "1f", 0, 0.5, 0.5], ["Ce", "1g", 0.5, 0, 0.5], ["Se", "2m", 0.246, 0, 0.6976], ["Se", "2n", 0.2764, 0.5, 0.3022]], "relaxed_in": "r²SCAN+rVV10", "before_relaxation": {"source": "a calculated one from the Alexandria database", "space_group": "P2/m", "cell": {"a": 7.474, "b": 4.385, "c": 8.328, "beta": 107.64}, "sites": [["Rb", "1a", 0, 0, 0], ["Rb", "1e", 0.5, 0.5, 0], ["Ca", "1f", 0, 0.5, 0.5], ["Ce", "1g", 0.5, 0, 0.5], ["Se", "2m", 0.246, 0, 0.6952], ["Se", "2n", 0.2785, 0.5, 0.3044]]}}, "values": {"formation_energy_eV_per_atom": -1.874, "energy_above_hull_meV_per_atom": 11, "cohesive_energy_eV_per_atom": 4.25, "band_gap_eV": 0.95, "gap_is_direct": true, "least_direct_gap_eV": 0.95, "density_g_per_cm3": 4.42, "volume_Å3_per_atom": 31.32, "magnetic_order": "none", "dimensions_of_bonding": 3, "is_polar": false, "nearest_neighbours_Å": {"Ce–Se": 2.83, "Ca–Se": 2.97, "Rb–Se": 3.37}, "neighbours": {"Rb1": "6 Se (4 at 3.46 and 2 at 3.49 Å) [RbSe₆ octahedron, angles 77 to 103°]", "Rb2": "6 Se (2 at 3.37 and 4 at 3.40 Å) [RbSe₆ octahedron, angles 75 to 105°]", "Ca": "6 Se at 2.97 Å [CaSe₆ octahedron, angles 84 to 96°]", "Ce": "6 Se (2 at 2.83 and 4 at 2.90 Å) [CeSe₆ octahedron, angles 84 to 96°]", "Se1": "1 Ce at 2.83 Å, 2 Ca at 2.97 Å and 3 Rb (2 at 3.40 and 1 at 3.49 Å)", "Se2": "2 Ce at 2.90 Å, 1 Ca at 2.97 Å and 3 Rb (1 at 3.37 and 2 at 3.46 Å)"}, "lowest_mixture_of_other_formulas": [{"formula": "Rb3CaCe2Se6", "space_group": "C2/m", "share_of_atoms": 0.75, "formation_energy_eV_per_atom": -1.937, "structure_is_from": "Alexandria"}, {"formula": "CaSe", "space_group": "Fm-3m", "share_of_atoms": 0.125, "formation_energy_eV_per_atom": -2.337, "structure_is_from": "the Materials Project"}, {"formula": "Rb2Se2", "space_group": "Pbam", "share_of_atoms": 0.125, "formation_energy_eV_per_atom": -1.117, "structure_is_by_analogy": true}], "energy_above_that_mixture_meV_per_atom": 11}, "notes_on_the_results": {"notes": ["Through its 6 Se, Ca shares edges with 2 Ca and 4 Ce. Through its 6 Se, Ce shares edges with 4 Ca and 2 Ce. That count leaves out Rb.", "No moments survive from a start with parallel spins.", "The band gap is direct, at the zone-boundary point k = (0.5, 0, −0.5). The conduction bands are as low at the zone-boundary point k = (0.5, 0.5, 0), to within 0.01 eV. Here k is in the reciprocal axes of the conventional cell.", "At its size, the gap in r²SCAN+rVV10 is typically 20 to 40% too narrow, by our tests, and can be under half the real one.", "Its Ce comes out tetravalent, with no moment, which is doubtful in a compound without N, O, F or Cl: in our tests Ce was trivalent in all 30 such compounds that had a gap and a measured structure, though most of their formulas ask for that. So the real crystal, if it exists, may have moments on Ce, and then a narrower gap or none, whatever the method's usual error."]}, "run_times": {"relaxation_and_ground_state": ["The learned potential PET-MAD, first guess at the structure, which DFT may not use (8 atoms): 12 s on 4 vCPUs (AMD EPYC).", "r²SCAN+rVV10 single point, 2 runs (8 atoms): 21 s (36 k-points, spin-polarised) and 24 s (168 k-points) on 4 vCPUs (Intel Xeon).", "r²SCAN+rVV10 relaxation (8 atoms, 80 k-points, 4 steps): 10 s on 16 vCPUs (AMD EPYC).", "r²SCAN+rVV10 single point with band energies (8 atoms, 96 k-points, bands at 165 k-points): 7 s on 16 vCPUs (AMD EPYC).", "r²SCAN+rVV10 single point with band energies (8 atoms, 96 k-points, bands at 35 k-points): 12 s on 4 vCPUs (AMD EPYC).", "Together these used 9.1 vCPU-minutes."]}}